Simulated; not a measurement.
{"formula": "RbIn(SeO3)2", "space_group": "Pnma", "property": "refractive index and optical absorption", "method": {"name": "r²SCAN by independent particles, moved to HSE06's gap, without excitons, local fields, phonons or spin–orbit coupling", "program": "dft", "known_error": "In our tests on 54 crystals with direct gaps over 1.2 eV, it missed the refractive index measured below the gap by 3% on average, while Abbe numbers were about a quarter too high, and absorption near the edge was often only half the measured."}, "notes": ["The remaining notes are on the crystal's structure and ground state.", "The gap in r²SCAN is typically 20 to 30% too narrow, by our tests."], "values": {"refractive_index_at_long_wavelengths": 1.77, "electronic_permittivity": 3.12, "refractive_index_at_589_nm": 1.8, "refractive_index_at_589_nm_by_polarisation": {"along a": 1.8, "along b": 1.84, "along c": 1.74}, "birefringence_at_long_wavelengths": 0.085, "birefringence_at_589_nm": 0.091, "abbe_number": 37, "onset_of_direct_absorption_at_1_per_μm_eV": 5.22, "onset_above_band_gap_eV": 0.39, "onset_of_direct_absorption_at_10_per_μm_eV": 5.77, "direct_absorption_at_589_nm_per_μm": 0, "efficiency_of_an_ideal_solar_cell_0.5_μm_thick_by_direct_absorption_percent": 0.0}, "structure": {"cell": {"a": 15.894, "b": 5.589, "c": 7.713}, "sites": [["Rb", "4c", 0.1102, 0.25, 0.079], ["In", "4c", 0.3713, 0.25, 0.1851], ["Se", "4c", 0.022, 0.25, 0.6191], ["Se", "4c", 0.2286, 0.25, 0.4985], ["O", "4c", 0.3334, 0.25, 0.4529], ["O", "4c", 0.4165, 0.25, 0.9181], ["O", "8d", 0.033, 0.0143, 0.7574], ["O", "8d", 0.2243, 0.0148, 0.6385]], "relaxed_in": "r²SCAN", "starting_structure": "a measured one from the Crystallography Open Database"}, "ground_state": {"method": "r²SCAN", "program": "dft", "energy_above_hull_meV_per_atom": 0, "magnetic_order": "none"}, "notes_on_the_results": {"notes": ["Every transition is moved up by 0.93 eV, which makes the least direct gap 4.83 eV, as in HSE06. That is also its band gap.", "The transition across r²SCAN's least direct gap, at Γ, is weak: its Kane energy 2|p|²/m is 0.57 eV, as a mean over polarisations (1.7 along a, 0.00 along b and 0.00 along c). The first transition at that point whose mean Kane energy is 1 eV or more lies 1.15 eV higher.", "Direct absorption that is under 1 per μm, but can still matter in a thick piece, begins at the least direct gap of 4.83 eV.", "Some polarisation reaches 1 per μm at 4.87 eV, and at 5.67 eV all of them do, a spread of 0.81 eV. By axis, it is first reached at 4.87 eV along a, 5.67 eV along b and 5.45 eV along c.", "Up to 12 eV, the mean ε₂, smoothed by 0.1 eV, has peaks of 3.0 at 6.7 eV, 3.2 at 7.4 eV and 3.2 at 8.1 eV.", "The onsets share the error of HSE06's gap. In our tests on crystals other than halides to which it gave 4 to 6 eV, HSE06 missed 14 measured band gaps by 0.4 eV on average, nearly always too narrow, and 28 edges of absorption by as much, either way."]}, "run_times": {"this_property": ["HSE06 single point with band energies (40 atoms, 8 k-points, bands at 4 k-points): 89 s on 16 vCPUs (Intel Xeon).", "r²SCAN single point with independent-particle optics (40 atoms, 24 k-points, 12-point k-mesh for the optics, 317 bands, k·p interpolation between the k-points): 8.0 min on 4 vCPUs (Intel Xeon).", "r²SCAN single point with independent-particle optics (40 atoms, 24 k-points, 1 k-point for the optics, 75 empty bands): 39 s on 16 vCPUs (Intel Xeon).", "Together these used 66 vCPU-minutes."]}}